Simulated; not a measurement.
{"property": "capture of carriers at a defect's level", "host": "bixbyite In₂O₃", "formula": "In2O3", "space_group": "Ia-3", "defect": "Mg on a site of In next to Zr on a site of In", "symbol": "Mg_In–Zr_In", "level": "(+1/0)", "lies_on": "site 1 of In's 2 kinds (6 O at a mean 2.18 Å in the crystal) and site 2 of In's 2 kinds (6 O at a mean 2.19 Å in the crystal)", "series": ["Capture at the levels of Mg_In–Zr_In in bixbyite In₂O₃", "Capture at the (+1/0) level of Mg_In in bixbyite In₂O₃, alone and with a neighbouring defect", "Capture at the (+1/0) level of Zr_In in bixbyite In₂O₃, alone and with a neighbouring defect"], "method": "Every value is calculated by DFT, and not measured, in our plane-wave PAW DFT code. Each is under its method's name: the screened hybrid HSE06; DD-r²SCAN, which is r²SCAN with a share of 1/ε∞ = 0.232 of unscreened exact exchange; the middle-range hybrid HISS; or plain r²SCAN, whose gap is too narrow. The cell has 160 sites, on r²SCAN's lattice, with one mean-value k-point and smooth cutoffs centred on 510 eV (HSE06 and HISS) and 540 eV (DD-r²SCAN and r²SCAN). Each charge's start came from a search of many sites, shapes and spins in r²SCAN and HSE06, on an earlier build. HSE06 relaxed those starts. To find two states that a downhill path joins, one charge's structure is then given the other charge and relaxed. Each method relaxed both states at those spins, and followed each along the line through the minima, with closed shells kept unpolarised. Lower electronic states were searched for at both minima's structures, and not at the other points. The points take a looser SCF tolerance than the default, which moved a test's energy by under 0.2 meV. Where the carrier leaves its orbital on the defect, the difference of the two curves is extended as a straight line. Levels have Kumagai and Oba's correction (Phys. Rev. B 89, 195205), and count from that method's own band edges. The ions beyond the cell are added, as a second vibration that a point charge displaces, to the relaxation energies, Huang–Rhys factors, light, barriers and cross-sections. Cross-sections follow Alkauskas, Yan and Van de Walle (Phys. Rev. B 90, 075202), on each method's anharmonic curves. All take HSE06's electron–phonon coupling with the bands within 26 meV of the edge, uncorrected for the cell's charge, and a point charge's Sommerfeld factor at HSE06's harmonic mean mass. That analysis is by our own code. There is no spin–orbit coupling, dispersion term, vibrational entropy or narrowing of the gap by vibrations.", "lab_check": {"result": "This kind missed most of the marks that were set before it was compared with measurements. Only its levels passed. The figures are HSE06's, mostly for Si, Ge and GaN, and no gate oxide or silicon nitride was checked.", "levels": "Passed in HSE06 and DD-r²SCAN, and missed in the other two. 55 of 57 were found, and missed by 0.13 eV on average (10% of the gap), and by up to 0.67. DD-r²SCAN's missed by 0.13, HISS's by 0.18 and r²SCAN's by 0.28. Differences within a host missed by 0.14 eV, which is 90% of their mean size, though those over 0.2 eV had the right sign in 93% of pairs. The only three in oxides (Ga₂O₃ and ZnO) were all about 0.4 eV too shallow (34 to 71% of their depth). HSE06's gaps of GaN and AlN are 8% too narrow, and the other hybrids' 5 to 16% too wide. Oxides' gaps may be further off.", "relaxation_energies": "Missed. 20 were too large by 0.17 eV on average (53% of the measured mean), as an offset and not a factor, and the other hybrids' were larger still. In GaN about 0.07 eV of that comes from how the measured ones are defined. Changes within a host were good to 28%, and those over 0.1 eV had the right sign in 96% of pairs. Ten phonon energies were 37% too low, largely as they leave out the ions beyond the cell.", "light": "Missed. All 16 energies were too low, by 0.45 eV on average (17%; DD-r²SCAN's missed by 12% and HISS's by 11%) and by up to 1.3 in ZnO, though changes over 0.2 eV within a host all had the right sign. Ten widths in GaN were within 11% on average, but their order was unreliable.", "cross_sections": "Missed badly. 30 of 44 got a value. The 16 that release under three times their relaxation energy were off by a median factor of 10, and by up to 10⁵. The other 14 were off by a median factor of about 6,000, and by up to 10¹⁰ or more, nearly all too low, as were all 7 at attractive centres.", "barriers": "Missed. The cross-sections' own had a value for only 11, which missed by 0.02 eV on average, or as much as their size. Of the 16 classical barriers on the curves, 8 were under 0.1 eV, and the rest were 0.12 to 2.3 eV. So a high barrier or a small cross-section here doesn't show that the real capture is slow."}, "known_error": "A random sample, of 69 levels of 25 defects, was repeated in HSE06 in a cell about twice as large, at one k-point. In gaps over 2 eV the levels moved by 0.3% of the gap on average, the relaxation energies by 1.5% of their mean and the barriers by 5% of theirs. In narrower gaps those were 1.3%, 7% and 27%, the last mostly in a few cases. Cross-sections typically moved under twofold, but at worst by over 10⁵ (in Ge). By the later, fuller set of those repeats, about one in nine distances between the minima, and one in seven Huang–Rhys factors, moved by 10% or more. Searching 26 crossings in all coordinates changed their barriers by about 20% of their mean, and lowered 5 by over 0.1 eV. In a small cell, VASP's HSE06 repeated 172 sums of the two relaxation energies to 0.3% of their mean in the wider gaps, and to 0.5% in the narrower. In one more it ended in another electronic state, and was 55% higher. A barrier that rests on an extended curve is rough. Searching 61 defects again, with three times the random moves, found a lower state at 7 of their 183 stable charges (4%).", "definitions": "Q is the mass-weighted distance along the straight line from the higher charge's minimum (x = 0) to the lower's (x = 1). A charge's relaxation energy is its energy at the other's structure above its own minimum. Its phonon energy is from the cell's curvature along Q about that minimum, and its Huang–Rhys factor counts the phonons in its relaxation. A barrier on the curves is the least classical energy at which the two states meet, with the carrier at its band's edge. Tunnelling or a crossing off the line can make a real activation energy far lower, and a repulsive centre's field adds to it. Marcus's is (released − λ)²/4λ, for the mean relaxation energy λ, where the two are within twofold. A capture is inverted if it releases more than the final charge's relaxation energy. Light's energies are vertical ones, between the level and that band's edge. They're given where they lie in the gap and both charges keep the carrier on the defect, and don't show that it glows. A width is at half height, for a Gaussian. It takes one vibration along the line for all those in the cell, and so is narrower than they would give wherever soft and stiff ones both take part. A cross-section is for direct capture by many phonons alone, into one final structure, and is the coefficient over √(3kT/m), with the density-of-states mass. It leaves out capture through excited or hydrogen-like states, other vibrations, Auger capture and light, so a real one can be far larger. The carrier is taken to be in its band, though many oxides trap holes by themselves. A host's atom between the sites, with an empty site beside it, has sometimes just swung aside by about 1 Å, with its bonds whole. A small v is a vacancy.", "notes_with_values_in_HSE06_unless_they_name_another_method": ["In this host HSE06 traps a hole with no defect, about 0.12 eV from its band's edge. So a defect binds one only by as much as its level is deeper than that.", "Some of these results are doubtful; see the notes after them."], "band_gap_eV": {"HSE06": 2.6, "DD-r²SCAN": 3.52, "HISS": 3.55, "r²SCAN": 1.67}, "level_above_valence_band_eV": {"HSE06": 0.41, "DD-r²SCAN": 0.94, "HISS": 0.9, "r²SCAN": -0.06}, "distance_between_the_minima_u½Å": {"HSE06": 2.97, "DD-r²SCAN": 3.19, "HISS": 3.37, "r²SCAN": 1.01}, "longest_move_of_an_atom_Å": {"HSE06": 0.25, "DD-r²SCAN": 0.26, "HISS": 0.28, "r²SCAN": 0.05}, "part_of_each_relaxation_energy_from_ions_beyond_the_cell_eV": 0.22, "states": [{"charge": 1, "net_spin_μB": 1, "structure_in_HSE06": "One Mg lies on a 6-fold site of In, with 6 O at 2.12 to 2.20 Å. One Zr lies on a 6-fold site of In, with 6 O at 2.05 to 2.20 Å. Those two atoms are 3.25 Å apart.", "relaxation_is_a_rough_one_from_an_extended_curve_in": "HSE06, DD-r²SCAN, HISS and r²SCAN", "relaxation_energy_eV": {"HSE06": 0.74, "DD-r²SCAN": 0.99, "HISS": 1.19, "r²SCAN": 0.27}, "phonon_energy_meV": {"HSE06": 25, "DD-r²SCAN": 27, "HISS": 28, "r²SCAN": 17}, "Huang_Rhys_factor": {"HSE06": 23.0, "DD-r²SCAN": 32.0, "HISS": 38.0, "r²SCAN": 6.2}}, {"charge": 0, "net_spin_μB": 0, "structure_in_HSE06": "One Mg lies on a 6-fold site of In, with 6 O at 2.12 to 2.26 Å. One Zr lies on a 6-fold site of In, with 6 O at 2.05 to 2.20 Å. Those two atoms are 3.33 Å apart.", "relaxation_energy_eV": {"HSE06": 1.26, "DD-r²SCAN": 1.39, "HISS": 1.51, "r²SCAN": 0.35}, "phonon_energy_meV": {"HSE06": 35, "DD-r²SCAN": 35, "HISS": 35, "r²SCAN": 32}, "Huang_Rhys_factor": {"HSE06": 33.0, "DD-r²SCAN": 37.0, "HISS": 40.0, "r²SCAN": 7.1}}], "electron_capture": {"reaction": "Mg_In–Zr_In(+1) + e⁻ → Mg_In–Zr_In(0)", "centre": "attractive", "energy_released_eV": {"HSE06": 2.19, "DD-r²SCAN": 2.57, "HISS": 2.65, "r²SCAN": 1.73}, "barrier_rests_on_an_extended_curve_in": "r²SCAN", "Marcus's_barrier_eV": {"HSE06": 0.36, "DD-r²SCAN": 0.4, "HISS": 0.31, "r²SCAN": 1.62}, "emitted_light_eV": {"HSE06": 0.93, "DD-r²SCAN": 1.18, "HISS": 1.14, "r²SCAN": 1.38}, "its_width_at_0_K_eV": {"HSE06": 0.53, "DD-r²SCAN": 0.53, "HISS": 0.54, "r²SCAN": 0.36}, "doubts_on_the_cross_section": "An attractive centre often captures much faster through its hydrogen-like states.", "direct_multiphonon_cross_section_at_300_K_cm²": {"HSE06": 4.6e-17, "DD-r²SCAN": 4.4e-18, "HISS": 6.8e-18, "r²SCAN": 5.1e-23}, "its_range_among_the_hybrids_in_decades": 1.0, "in_HSE06": {"coupling_eV_per_u½Å": 0.022, "coupling_taken_at": "Mg_In–Zr_In(+1)", "Sommerfeld_factor_at_300_K": 7.3, "coefficient_at_300_K_cm³_per_s": 1.2e-09, "cross_section_cm²": {"150 K": 1.4e-17, "450 K": 9.6e-17}, "its_activation_energy_near_300_K_eV": 0.05}}, "hole_capture": {"reaction": "Mg_In–Zr_In(0) + h⁺ → Mg_In–Zr_In(+1)", "centre": "neutral", "energy_released_eV": {"HSE06": 0.41, "DD-r²SCAN": 0.94, "HISS": 0.9, "r²SCAN": -0.06}, "barrier_rests_on_an_extended_curve_in": "HSE06, DD-r²SCAN, HISS and r²SCAN", "barrier_on_the_curves_eV": {"HSE06": 0.05, "DD-r²SCAN": 0.0, "HISS": 0.02}, "Marcus's_barrier_eV": {"HSE06": 0.09, "DD-r²SCAN": 0.01, "HISS": 0.04, "r²SCAN": 0.11}, "absorbed_light_that_frees_the_carrier_eV": {"HSE06": 1.67, "DD-r²SCAN": 2.34, "HISS": 2.41, "r²SCAN": 0.29}, "direct_multiphonon_cross_section_at_300_K_cm²": {"HSE06": 8.5e-16, "DD-r²SCAN": 5.4e-15, "HISS": 2.2e-15, "r²SCAN": 1e-17}, "its_range_among_the_hybrids_in_decades": 0.8, "in_HSE06": {"coupling_eV_per_u½Å": 0.0087, "coupling_taken_at": "Mg_In–Zr_In(+1)", "Sommerfeld_factor_at_300_K": 1.0, "coefficient_at_300_K_cm³_per_s": 4.5e-09, "cross_section_cm²": {"150 K": 7.8e-16, "450 K": 9.1e-16}, "its_activation_energy_near_300_K_eV": 0.01}}, "agreement_between_methods": {"the_level_lies": {"in the gap's lower half": "HSE06, DD-r²SCAN and HISS", "outside the gap": "r²SCAN"}, "the_lower_barrier_on_the_curves_is": {"the hole's": "HSE06, DD-r²SCAN, HISS and r²SCAN"}, "the_electron's_capture_is": {"inverted": "HSE06, DD-r²SCAN, HISS and r²SCAN"}, "the_hole's_capture_is": {"not inverted": "HSE06, DD-r²SCAN, HISS and r²SCAN"}, "range_of_λ_among_the_hybrids_as_percent_of_its_mean": 30}, "atoms_in_HSE06": {"orbital_that_takes_the_carrier": "By Löwdin's projections at x = 0.5 and one k-point, which can make like atoms differ, it has 55% on O9 (mostly p), 12% on O11 (mostly p) and 9% on O4 (mostly p), and 6% on the half of the atoms that is furthest from the defect.", "bonds_and_near_distances_that_change_most_Å_from_+1_to_0": ["O9–In2 2.576 → 2.201", "O9–In1 2.293 → 2.176", "O5–Mg1 2.119 → 2.216", "O11–In4 2.317 → 2.225", "O9–In3 2.189 → 2.113", "O12–In2 2.092 → 2.166"], "columns": "atom | place at x = 0, in Å from the defect's middle | move to x = 1, in Å | moments at x = 0 and 1, in μB | Bader charges likewise", "nearest_atoms": ["Mg1 | 1.23 -1.07 -0.03 | 0.08 -0.05 0.04 | 0.00 0.00 | 1.76 1.76", "Zr1 | -1.23 1.07 0.03 | 0.02 -0.01 0.00 | 0.00 0.00 | 2.71 2.71", "O1 | 0.23 0.38 1.30 | 0.01 0.01 0.01 | 0.00 0.00 | -1.38 -1.38", "O2 | -0.19 2.62 -0.88 | 0.00 0.00 0.00 | 0.00 0.00 | -1.35 -1.35", "O3 | -2.33 2.61 0.95 | 0.00 -0.01 -0.01 | 0.00 0.00 | -1.35 -1.35", "O4 | 2.25 -2.49 -1.21 | -0.02 0.00 -0.10 | 0.05 0.00 | -1.34 -1.37", "O5 | -0.10 -0.10 -1.37 | 0.00 0.00 0.00 | 0.00 0.00 | -1.41 -1.40", "O6 | -2.77 0.38 -1.25 | 0.00 0.00 0.00 | 0.00 0.00 | -1.35 -1.35", "O7 | 2.66 0.25 -0.92 | 0.01 0.00 -0.01 | 0.00 0.00 | -1.36 -1.37", "O8 | -0.13 -2.42 0.99 | 0.01 0.02 -0.01 | 0.00 0.00 | -1.36 -1.37", "O9 | 2.49 -1.88 1.57 | 0.13 -0.16 -0.14 | 0.74 0.00 | -0.90 -1.37", "O10 | -2.44 -0.10 1.43 | 0.01 -0.01 0.00 | 0.00 0.00 | -1.35 -1.35", "In1 | 1.20 -3.66 2.23 | 0.10 0.06 -0.04 | 0.00 0.00 | 1.97 1.97", "In2 | 3.85 -3.33 -0.07 | -0.07 0.07 0.08 | 0.01 0.00 | 1.95 1.97", "O11 | 2.60 -0.17 3.61 | 0.01 0.06 0.07 | 0.11 0.00 | -1.27 -1.31", "In3 | 4.25 -1.06 2.59 | -0.10 -0.04 -0.04 | 0.00 0.00 | 1.97 1.97", "O12 | 4.96 -4.86 -0.97 | -0.02 0.04 0.03 | 0.00 0.00 | -1.32 -1.31", "In4 | 3.82 1.10 5.11 | 0.00 0.00 0.00 | 0.00 0.00 | 1.97 1.97"]}, "curves_in_HSE06": {"columns": "x | Q in u½Å | the cell's energy in eV above its own minimum, of Mg_In–Zr_In(+1) | of Mg_In–Zr_In(0). Brackets mark a point that the curve leaves out, as one charge's electrons are changing their state there or before it, and a dash one that wasn't obtained.", "points": ["-1.83 | -5.43 | 2.603 | (6.340)", "-1.35 | -4.02 | 1.404 | (4.844)", "-0.90 | -2.67 | 0.609 | 3.354", "-0.47 | -1.40 | 0.162 | 2.108", "0.00 | 0.00 | 0.000 | 1.038", "0.25 | 0.74 | 0.040 | 0.608", "0.50 | 1.49 | 0.149 | 0.282", "0.75 | 2.23 | 0.295 | 0.074", "1.00 | 2.97 | (0.426) | 0.000", "1.35 | 4.01 | (0.624) | 0.168", "1.65 | 4.90 | – | 0.638", "1.92 | 5.72 | – | 1.447", "2.18 | 6.49 | – | 2.660"]}, "host_crystal": {"primitive_cell_Å": ["5.0785 5.0785 5.0785", "5.0785 -5.0785 -5.0785", "-5.0785 5.0785 -5.0785"], "supercell_matrix": [[-1, 1, 0], [-1, -1, -2], [-1, -2, -1]], "nearest_image_Å": 14.4, "means_over_directions_in_r²SCAN": {"optical_permittivity": 4.31, "static_permittivity": 10.5, "mean_longitudinal_optical_phonon_meV": 70}, "masses_of_one_band_and_valley_in_HSE06": {"electron": {"density_of_states": 0.22, "harmonic_mean": 0.22}, "hole": {"density_of_states": 5.0, "harmonic_mean": 4.4}}}, "notes_on_the_results": {"notes_with_values_in_HSE06_unless_they_name_another_method": ["In r²SCAN the level lies outside the gap, so one of the two charges would give up its carrier to a band.", "With no defect, this host traps two holes in HSE06 as an O–O bond, and this level is little deeper than that, if at all. "]}, "run_times": ["HSE06 relaxation and search for lower electronic states in our DFT code, 3 runs (160 atoms): 25 to 35 s each on one H100.", "HSE06 in our DFT code: both charges' relaxations, the points of both curves, and the searches for lower electronic states (160 atoms): 258 s on one H100.", "HSE06 relaxation of the perfect supercell, and band edges in the primitive cell, in our DFT code (160 atoms): 18 s on one H200.", "HSE06 electron–phonon couplings with the band edges in our DFT code (160 atoms): 231 s on one H100.", "DD-r²SCAN in our DFT code: both charges' relaxations, the points of both curves, and the searches for lower electronic states (160 atoms): 311 s on one H100.", "DD-r²SCAN relaxation of the perfect supercell, and band edges in the primitive cell, in our DFT code (160 atoms): 17 s on one H100.", "HISS in our DFT code: both charges' relaxations, the points of both curves, and the searches for lower electronic states (160 atoms): 343 s on one H100.", "HISS relaxation of the perfect supercell, and band edges in the primitive cell, in our DFT code (160 atoms): 38 s on one H200.", "r²SCAN in our DFT code: both charges' relaxations, the points of both curves, and the searches for lower electronic states (160 atoms): 996 s on 32 vCPUs (AMD EPYC 9755).", "r²SCAN relaxation of the perfect supercell, and band edges in the primitive cell, in our DFT code (160 atoms): 28 s on 32 vCPUs (AMD EPYC)."]}